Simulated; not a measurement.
{"formula": "Y12Ni6Pb", "space_group": "Im-3", "property": "surface energy and work function", "of": {"face": "(1 0 0)", "termination": "4 Y, with Ni at 0.70 Å beneath it as cut"}, "method": {"name": "r²SCAN on a slab", "program": "dft", "known_error": "In our r²SCAN tests on four faces of Fe and Ni, work functions were 0.25 to 1.0 eV too low, and Fe's mean surface energy matched measurement; other magnets' are untested."}, "notes": ["Those differ slightly, which adds to the error of any difference between the runs, and can by itself fail a check.", "The slab was started in the crystal's magnetic order, and no other was tried at the face.", "The surface stress is rough: in our test on one face of a metal, it went from 0.8 to 1.9 N/m with the mesh and the thickness.", "The cut breaks 25.2 Y–Y (3.58 to 3.68 Å), 4.2 Y–Ni (2.66 Å) and 4.2 Y–Pb (3.50 Å) bonds per nm², for the two new faces together.", "The slab is bare and stoichiometric. A learned potential (PET-OMat) chose its cut and starting positions, from which r²SCAN relaxed it. A reconstruction may have been missed, and no other thickness was tried.", "The values leave out spin–orbit coupling."], "caution": "The crystal's structure or ground state is in some doubt; see the notes after the results.", "values": {"surface_energy_J_per_m2": 1.21, "work_function_eV": 3.11, "tensile_surface_stress_averaged_over_directions_N_per_m": 0.4, "outer_atoms_move_out_from_slab_middle_A": {"Y": -0.17}}, "structure": {"cell": {"a": 9.753}, "sites": [["Y", "24g", 0, 0.1895, 0.3053], ["Ni", "12e", 0.1199, 0, 0.5], ["Pb", "2a", 0, 0, 0]], "relaxed_in": "r²SCAN", "starting_structure": "a calculated one from the Materials Project", "slab": {"atoms": 57, "thickness_A": 14.6, "surface_cell": {"a": 9.75, "b": 9.75, "gamma": 90.0}}}, "ground_state": {"method": "r²SCAN", "program": "dft", "energy_above_hull_meV_per_atom": 0, "magnetic_order": "ferromagnetic", "kind_of_order_is_decided_in_this_method": false}, "notes_on_the_results": {"notes": ["Another cut of this face gives 1.23 J/m².", "The remaining notes are on the crystal's structure and ground state.", "The magnetic order is undecided, since a rougher run with opposed spins, which are slight within the atomic spheres, ended near or below parallel spins and wasn't followed up. DFT often gives a metal weak moments that the real one lacks, so this one's may not be real."]}, "run_times": {"this_property": ["The learned potential PET-OMat, first guess at the structure, which DFT may not use (19 atoms): 10 s on 4 vCPUs (Intel Xeon).", "The learned potential PET-OMat, screening and relaxations of candidate slabs, 4 runs (at most 96 atoms): from 47 s (1 face) to 3.2 min (8 faces) on 16 vCPUs, summing to 6.3 min.", "r²SCAN relaxation in a fixed cell, 6 runs (spin-polarised, cell with vacuum): from 3.7 min (57 atoms, 16 k-points, 5 steps) to 72 min (76 atoms, 15 k-points, 14 steps) on 16 vCPUs, summing to 2.4 h.", "r²SCAN single point, 5 runs (spin-polarised, cell with vacuum): from 3.1 min (57 atoms, 36 k-points) to 11 min (38 atoms, 49 k-points) on 16 vCPUs, summing to 42 min.", "r²SCAN single point, 2 runs (19 atoms, spin-polarised): 3.8 min (504 k-points) and 5.1 min (490 k-points) on 16 vCPUs.", "r²SCAN single point (38 atoms, 280 k-points, spin-polarised): 19 s on one H100 GPU.", "r²SCAN single point (19 atoms, 476 k-points, spin-polarised): 17 min on 16 vCPUs (AMD EPYC).", "Together these used 57 vCPU-hours and 19 s of an H100.", "These runs were for 5 cuts of its faces together."]}}